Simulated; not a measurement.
{"formula": "BiP2O7", "space_group": "P2_1/c", "property": "orbital make-up of the electronic states", "method": {"name": "r²SCAN, with Löwdin's projections of the states", "program": "our DFT code", "known_error": "In our tests on 61 crystals, our DFT code and VASP agreed within 0.05 eV on a centre and 1 point on a share nine times in ten, but another choice of orbitals often changes a share by 10 to 60% of itself, and typically moves a centre by 0.1 eV, or by 0.3 for an early metal's d and 0.7 for a metal's p."}, "notes": ["Our DFT code projects the states on free atoms' orbitals, made orthogonal by Löwdin's method, and our own script averages over energy, so counts and shares are approximate.", "A shell's centre is the mean energy of the middle 80% of its filled states, over all its element's atoms, and its marks are the means around their 10% and 90% points. Its count includes its share of the bonds, so a formally empty shell has one too.", "What a shell has below the lowest energy that is counted, as in the 2s bands of N, O and F, is left out, so its count can be short.", "Energies are from the Fermi level, and states are counted down to −12 eV, or −17 for Bi 6s. A shell may have gaps between its marks, so its centre is a mean and needn't be a level. Weight in a distant band can pull a mark far out, and the centre too.", "Densities of states are of both spins, and are converged to about 5%, except beside narrow peaks and in dips. Those at the Fermi level are averaged over about 0.1 eV, so beside a steep edge they take in its tail.", "The rest of the states lies in shells that aren't named, such as most elements' outer s, or in no orbital, as between the atoms.", "These states are calculated without spin–orbit coupling, which would split Bi 6p."], "caution": "The crystal's structure or ground state is in some doubt; see the notes after the results.", "values": {"filled_shells": {"Bi 6s": {"electrons_per_atom": 1.6, "centre_eV": -8.5, "lower_mark_eV": -11.4, "upper_mark_eV": -0.6}, "Bi 6p": {"electrons_per_atom": 1.1, "centre_eV": -5.82, "lower_mark_eV": -7.9, "upper_mark_eV": -2.6}, "P 3p": {"electrons_per_atom": 1.1, "centre_eV": -5.9, "lower_mark_eV": -9.7, "upper_mark_eV": -2.9}, "O 2p": {"electrons_per_atom": 5.0, "centre_eV": -3.51, "lower_mark_eV": -7.6, "upper_mark_eV": -1.4}}, "states_at_the_fermi_level_per_eV_per_atom": 0.2, "mean_states_per_eV_per_atom_in_ranges_from_the_fermi_level": {"−1.5 to 0 eV": 0.35, "−0.3 to 0 eV": 0.24, "0 to 0.3 eV": 0.26, "0 to 1.5 eV": 0.067}, "shares_at_the_fermi_level_percent": {"O 2p": 68, "Bi 6s": 24, "P 3p": 2, "Bi 6p": 1, "the rest": 6}, "states_at_the_fermi_level_per_eV_per_atom_of_its_element": {"Bi 6s": 0.46, "Bi 6p": 0.013, "P 3p": 0.018, "O 2p": 0.19}}, "structure": {"cell": {"a": 7.185, "b": 8.602, "c": 10.017, "beta": 107.56}, "sites": [["Bi", "4e", 0.2192, 0.2346, 0.0065], ["P", "4e", 0.038, 0.5819, 0.2951], ["P", "4e", 0.4238, 0.0255, 0.7899], ["O", "4e", -0.008, 0.7243, 0.3695], ["O", "4e", 0.0101, 0.0707, 0.8631], ["O", "4e", 0.0746, 0.0774, 0.3609], ["O", "4e", 0.2651, 0.5978, 0.3083], ["O", "4e", 0.3843, 0.0625, 0.1674], ["O", "4e", 0.3778, 0.0671, 0.635], ["O", "4e", 0.4224, 0.1656, 0.8823]], "relaxed_in": "r²SCAN", "starting_structure": "a calculated one from the Materials Project"}, "ground_state": {"method": "r²SCAN", "program": "our DFT code", "energy_above_hull_meV_per_atom": 116, "magnetic_order": "none"}, "notes_on_the_results": {"notes": ["Within 1.5 eV of the Fermi level the density of states, per eV and atom and averaged over about 0.1 eV, is highest (1.19) at −1.45 eV. Within 1.5 eV of the Fermi level it is lowest (0.000) at the upper end of that range.", "The remaining notes are on the crystal's structure and ground state.", "Another structure of this formula, one from the Materials Project in space group P2_1, lies 7 meV per atom below the crystal.", "The ground state's bands, in r²SCAN, touch or overlap only slightly, and that functional can close a real gap."]}, "run_times": {"this_property": ["Our DFT code, r²SCAN single point with density of states (40 atoms, 80 k-points, 560-point k-mesh for the density of states): 2.4 min on 16 vCPUs (AMD EPYC)."]}}